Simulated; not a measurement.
{"formula": "SmMnSi2", "space_group": "Cmcm", "property": "plasma frequency and Fermi velocity", "method": {"name": "r²SCAN", "program": "Our DFT code and BoltzTraP2 26.3.1", "known_error": "In our tests on 28 metals, its plasma frequencies missed the measured ones by 13% in the median and were mostly too high, most of all in the magnets Fe and FeSn, at 1.7 and 2.6 times the measured."}, "notes": ["BoltzTraP2 interpolated the bands from 11582 irreducible k-points. The sums over the Fermi surface are at 300 K, without spin–orbit coupling, averaged over magnetic domains. The plasma frequency is Drude's, unscreened. All electrons are taken to have one mean free path λ, which isn't calculated. Correlations that make electrons heavier are left out.", "These are the figures of the magnetic order that is given, and can change much with that order.", "The remaining notes are on the crystal's structure and ground state.", "Sm is calculated as trivalent, with its 4f electrons held in the core, so their moment and levels are left out. Its PAW file is pslibrary's, regenerated with an added f projector that was set by agreement with VASP.", "r²SCAN can give a metal moments that are too large, or that the real one lacks, and can choose the wrong order."], "caution": "The crystal's structure or ground state is in some doubt; see the notes after the results.", "structure": {"cell": {"a": 4.088, "b": 17.444, "c": 4.026}, "sites": [["Sm", "4c", 0, 0.1002, 0.25], ["Mn", "4c", 0, 0.7504, 0.25], ["Si", "4c", 0, 0.3278, 0.25], ["Si", "4c", 0, 0.4652, 0.25]], "relaxed_in": "r²SCAN", "starting_structure": "a calculated one from the Materials Project"}, "values": {"plasma_frequency_eV": 1.9, "rms_fermi_velocity_1e5_m_per_s": 2.98, "resistivity_times_mean_free_path_1e-16_ohm_m2": 43.3, "lowest_plasma_frequency_eV": 1.61, "highest_plasma_frequency_eV": 2.25, "resistivity_times_mean_free_path_along_best_axis_1e-16_ohm_m2": 31.1, "resistivity_times_mean_free_path_along_worst_axis_1e-16_ohm_m2": 61.0}, "ground_state": {"method": "r²SCAN", "program": "our DFT code", "energy_above_hull_meV_per_atom": 0, "magnetic_order_without_4f_moments": "antiferromagnetic"}, "notes_on_the_results": {"notes": ["The plasma frequency is 2.25 eV along c, 1.80 along a and 1.61 along b, with a root mean square of 1.90. On their own k-mesh, these sums have 0.28 states per eV and atom at the Fermi level.", "The resistivity times λ is 31.1 × 10⁻¹⁶ Ω m² along c, 48.0 along a and 61.0 along b, with a harmonic mean of 43.3.", "The remaining notes are on the crystal's structure and ground state.", "In its magnetic order, a distortion shifts atoms by up to 0.03 Å, which is averaged out in the structure that is given."]}, "run_times": {"this_property": ["Our DFT code, r²SCAN single point with band energies, 37 runs (16 atoms, 384 k-points, spin-polarised): from 33 s (bands at 77 k-points) to 2.4 min (bands at 579 k-points) on 16 vCPUs, summing to 42 min.", "BoltzTraP2, band interpolation and Boltzmann transport, 4 runs (16 atoms): from 5 s (12 bands, 77 irreducible k-points) to 17 s (14 bands, 1,446 irreducible k-points) on 4 vCPUs (AMD EPYC), summing to 35 s.", "BoltzTraP2, band interpolation and Boltzmann transport, 2 runs (16 atoms, 14 bands): 55 s (4,050 irreducible k-points) and 6.3 min (11,582 irreducible k-points) on 32 vCPUs.", "Together these used 15 vCPU-hours."]}}